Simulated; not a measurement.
{"formula": "Na2TiO3", "space_group": "C2/c", "property": "infrared spectrum", "method": {"name": "r²SCAN, from the harmonic vibrations at Γ and the Born charges", "program": "dft", "known_error": "In our tests of r²SCAN on 200 measured infrared and Raman lines of 41 crystals, half of the frequencies were within 1.6% and nine in ten within 7%, soft ones worst, but no intensity was compared with a measurement."}, "notes": ["By symmetry, the optical modes are 8Ag + 10Bg, seen in Raman spectra alone; and 7Au + 8Bu, seen in infrared spectra alone.", "Only a few kinds of bond are examined in naming a mode's motion, so it may also stretch others.", "The lines are at their harmonic, transverse frequencies. Stability away from Γ wasn't calculated. Intensities are areas, averaged over directions and for a mole of the formula as it's written. A relative one has the largest as 100, and is null where symmetry forbids the line. Brackets give the direction of the field that is absorbed. Only the main shares of the kinetic energy are given.", "The remaining notes are on the crystal's structure and ground state.", "In a wide-gap oxide of Ti, V, Nb, Ta, Mo or W, the gap in r²SCAN is typically 0 to 15% below the measured edge of absorption, by our tests."], "values": {"infrared_active_lines": 15, "strongest_line_cm-1": 297, "its_intensity_km_per_mol": 1212, "total_intensity_km_per_mol": 3800, "highest_polar_longitudinal_frequency_cm-1": 859, "lines": [{"frequency_cm-1": 149, "symmetry": "Bg", "relative_intensity": null, "raman_active": true, "kinetic_energy": "Ti 50%, Na 25%, O 24%"}, {"frequency_cm-1": 152, "symmetry": "Bu (⊥ b)", "relative_intensity": 3, "raman_active": false, "kinetic_energy": "Na 75%, Ti 21%"}, {"frequency_cm-1": 163, "symmetry": "Ag", "relative_intensity": null, "raman_active": true, "kinetic_energy": "Na 81%, O 18%"}, {"frequency_cm-1": 193, "symmetry": "Bg", "relative_intensity": null, "raman_active": true, "kinetic_energy": "Na 84%"}, {"frequency_cm-1": 195, "symmetry": "Au (∥ b)", "relative_intensity": 3, "raman_active": false, "kinetic_energy": "Na 87%"}, {"frequency_cm-1": 205, "symmetry": "Ag", "relative_intensity": null, "raman_active": true, "kinetic_energy": "Na 93%"}, {"frequency_cm-1": 210, "symmetry": "Bu (⊥ b)", "relative_intensity": 2, "raman_active": false, "kinetic_energy": "Na 52%, O 32%, Ti 16%"}, {"frequency_cm-1": 229, "symmetry": "Bg", "relative_intensity": null, "raman_active": true, "kinetic_energy": "O 70%, Ti 25%"}, {"frequency_cm-1": 229, "symmetry": "Bu (⊥ b)", "relative_intensity": 6, "raman_active": false, "kinetic_energy": "O 71%, Na 21%"}, {"frequency_cm-1": 242, "symmetry": "Ag", "relative_intensity": null, "raman_active": true, "kinetic_energy": "Na 68%, Ti 24%"}, {"frequency_cm-1": 245, "symmetry": "Bg", "relative_intensity": null, "raman_active": true, "kinetic_energy": "Na 87%"}, {"frequency_cm-1": 246, "symmetry": "Au (∥ b)", "relative_intensity": 2, "raman_active": false, "kinetic_energy": "Na 92%"}, {"frequency_cm-1": 268, "symmetry": "Ag", "relative_intensity": null, "raman_active": true, "kinetic_energy": "O 75%, Na 25%"}, {"frequency_cm-1": 276, "symmetry": "Bu (⊥ b)", "relative_intensity": 18, "raman_active": false, "kinetic_energy": "Na 51%, O 25%, Ti 24%"}, {"frequency_cm-1": 278, "symmetry": "Au (∥ b)", "relative_intensity": 9, "raman_active": false, "kinetic_energy": "Na 88%"}, {"frequency_cm-1": 278, "symmetry": "Bg", "relative_intensity": null, "raman_active": true, "kinetic_energy": "Na 74%, O 20%"}, {"frequency_cm-1": 297, "symmetry": "Bu (⊥ b)", "relative_intensity": 100, "raman_active": false, "kinetic_energy": "O 67%, Na 26%", "motion": "stretches Ti–O"}, {"frequency_cm-1": 308, "symmetry": "Ag", "relative_intensity": null, "raman_active": true, "kinetic_energy": "Ti 42%, Na 32%, O 25%"}, {"frequency_cm-1": 325, "symmetry": "Bg", "relative_intensity": null, "raman_active": true, "kinetic_energy": "O 59%, Ti 22%, Na 19%"}, {"frequency_cm-1": 344, "symmetry": "Bu (⊥ b)", "relative_intensity": 36, "raman_active": false, "kinetic_energy": "O 78%"}, {"frequency_cm-1": 395, "symmetry": "Bg", "relative_intensity": null, "raman_active": true, "kinetic_energy": "O 92%"}, {"frequency_cm-1": 404, "symmetry": "Au (∥ b)", "relative_intensity": 0, "raman_active": false, "kinetic_energy": "O 90%"}, {"frequency_cm-1": 411, "symmetry": "Bu (⊥ b)", "relative_intensity": 4, "raman_active": false, "kinetic_energy": "O 98%"}, {"frequency_cm-1": 418, "symmetry": "Ag", "relative_intensity": null, "raman_active": true, "kinetic_energy": "O 99%", "motion": "stretches Ti–O"}, {"frequency_cm-1": 418, "symmetry": "Bg", "relative_intensity": null, "raman_active": true, "kinetic_energy": "O 52%, Ti 47%"}, {"frequency_cm-1": 436, "symmetry": "Au (∥ b)", "relative_intensity": 0, "raman_active": false, "kinetic_energy": "O 98%", "motion": "stretches Ti–O"}, {"frequency_cm-1": 502, "symmetry": "Bg", "relative_intensity": null, "raman_active": true, "kinetic_energy": "O 91%"}, {"frequency_cm-1": 609, "symmetry": "Bu (⊥ b)", "relative_intensity": 53, "raman_active": false, "kinetic_energy": "O 57%, Ti 43%", "motion": "stretches Ti–O"}, {"frequency_cm-1": 631, "symmetry": "Bg", "relative_intensity": null, "raman_active": true, "kinetic_energy": "O 69%, Ti 31%", "motion": "stretches Ti–O"}, {"frequency_cm-1": 634, "symmetry": "Ag", "relative_intensity": null, "raman_active": true, "kinetic_energy": "O 92%", "motion": "stretches Ti–O"}, {"frequency_cm-1": 672, "symmetry": "Au (∥ b)", "relative_intensity": 30, "raman_active": false, "kinetic_energy": "O 80%, Ti 19%", "motion": "stretches Ti–O"}, {"frequency_cm-1": 745, "symmetry": "Au (∥ b)", "relative_intensity": 48, "raman_active": false, "kinetic_energy": "O 81%, Ti 19%", "motion": "stretches Ti–O"}, {"frequency_cm-1": 797, "symmetry": "Ag", "relative_intensity": null, "raman_active": true, "kinetic_energy": "O 78%, Ti 22%", "motion": "stretches Ti–O"}]}, "structure": {"cell": {"a": 9.891, "b": 6.445, "c": 5.531, "beta": 115.64}, "sites": [["Na", "8f", 0.1651, 0.0828, 0.0637], ["Ti", "4e", 0, 0.4161, 0.25], ["O", "4e", 0, 0.1415, 0.25], ["O", "8f", 0.1364, 0.4483, 0.065]], "relaxed_in": "r²SCAN", "starting_structure": "a calculated one from the Materials Cloud three-dimensional crystals database, as copied in the data set Massive Atomic Diversity"}, "ground_state": {"method": "r²SCAN", "program": "dft", "energy_above_hull_meV_per_atom": 0, "magnetic_order": "none"}, "notes_on_the_results": {"notes": ["The Born charges, as means over directions and each element's atoms, are 1.06 for Na, 3.68 for Ti and −1.94 for O. A line's dipole needn't follow from the mean Born charges, since their principal values run from 2.37 to 5.42 for Ti and from −3.27 to −0.86 for O."]}, "run_times": {"this_property": ["r²SCAN DFPT Γ-point phonons, permittivity and Born charges with their ground state (12 atoms, 60 k-points, further k-points of its own for the field's response): 20 s on 16 vCPUs (Intel Xeon)."]}}